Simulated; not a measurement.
{"formula": "C12H18MoN6O3", "space_group": "R-3", "property": "band gap", "method": {"name": "HSE06, without phonons or spin–orbit coupling, but for the values that name the coupling", "program": "dft", "known_error": "In our tests on crystals of molecules or rare-gas atoms, HSE06's gap was 2 to 4.6 eV narrower than our G₀W₀'s and 3.8 narrower than one measured band gap, though 0.3 above one edge of absorption."}, "notes": ["HSE06's band edges were sought on its k-mesh, at points where the ground state's bands lie at or near their edges, and where its own levels pointed to a narrower gap. So a place that symmetry doesn't fix is usually taken from those bands, and is only rough.", "Coordinates of k are in the reciprocal axes of the conventional cell."], "structure": {"cell": {"a": 11.027, "c": 19.98}, "sites": [["Mo", "6c", 0, 0, 0.2162], ["C", "18f", 0.0103, 0.4795, 0.7162], ["C", "18f", 0.0463, 0.7697, 0.1357], ["C", "18f", 0.0373, 0.2039, 0.0806], ["C", "18f", 0.0576, 0.8254, 0.4037], ["O", "18f", 0.0832, 0.9154, 0.7494], ["N", "18f", 0.0341, 0.4429, 0.2483], ["N", "18f", 0.0793, 0.9031, 0.1346], ["H", "18f", -0.0074, 0.525, 0.0738], ["H", "18f", 0.0226, 0.3073, 0.8286], ["H", "18f", 0.0451, 0.5768, 0.3282], ["H", "18f", 0.071, 0.8614, 0.9323], ["H", "18f", 0.0518, 0.8601, 0.3533], ["H", "18f", 0.0778, 0.9088, 0.4393]], "relaxed_in": "r²SCAN+rVV10", "starting_structure": "a measured one from the Crystallography Open Database"}, "values": {"band_gap_eV": 4.91, "gap_type": "indirect", "valence_top_at": "zone-boundary point k = (0.5, 0, 0.5)", "conduction_bottom_at": "zone-boundary point k = (0, 0, 1.5)", "least_direct_gap_eV": 4.95, "least_direct_gap_at": "near k = (0.2, −0.17, 1.37)", "band_gap_with_spin_orbit_eV": 4.9}, "ground_state": {"method": "r²SCAN+rVV10", "program": "dft", "energy_above_hull_meV_per_atom": 179, "band_gap_eV": 4.06, "magnetic_order": "none"}, "notes_on_the_results": {"notes": ["The gap with spin–orbit coupling is HSE06's, less the 0.01 eV that the coupling takes from the gap in r²SCAN on this structure.", "The remaining notes are on the crystal's structure and ground state.", "Its volume ends 7% smaller than in the measured structure from which it began. The calculation leaves out thermal and zero-point expansion."]}, "run_times": {"this_property": ["HSE06 single point with band energies (80 atoms, 9 k-points, bands at 4 k-points): 82 s on 16 vCPUs (Intel Xeon).", "r²SCAN single point, 2 runs (80 atoms): 8 s (4×4×4 k-mesh) and 12 s (3×3×3 k-mesh) on 16 vCPUs.", "r²SCAN single point with band energies, 3 runs (80 atoms, 3×3×3 k-mesh): from 11 s (bands at 30 k-points) to 30 s (bands at 48 k-points) on 16 vCPUs, summing to 65 s.", "r²SCAN+SOC single point with band energies (80 atoms, 3×3×3 k-mesh, with a search for the band edges over many further k-points): 31 s on 16 vCPUs (Intel Xeon).", "Together these used 53 vCPU-minutes.", "Of these, the runs added for a study of the band edges with spin–orbit coupling (methods run: r²SCAN, r²SCAN+SOC) used 31 vCPU-minutes.", "A calculation may also rest on runs that weren't added for it."]}}